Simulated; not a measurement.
{"formula": "La3SbS6", "space_group": "Cmc2_1", "property": "point defect", "of": {"defect": "F on S's site", "site": ["S", "8b", 0.1638, 0.024, 0.2892]}, "method": {"name": "r²SCAN+rVV10 supercell at one k-point, searched from several starting structures in PBEsol, corrected for its size, and set against HSE06's band edges", "program": "VASP 6.6.1, with our DFT code for the band edges and the permittivity, and pydefect 0.10.1 for the correction"}, "notes": ["Charges from +1 to −1 were calculated, in a supercell of 60 atoms whose images lie 11.3 Å apart. There, at one mean-value k-point, away from Γ, VASP relaxed 13 defect structures with PBEsol, and then, with r²SCAN+rVV10, the best at each charge that the defect held. A relaxation stops, often at its first step in the second functional, once it is predicted to gain under 4 meV more in the first or 8 meV in the second, and that gain is counted. One that runs out of steps may have up to 50 meV left. The size correction (after Kumagai and Oba) uses a static permittivity of 14 to 35 by axis. Of three sites it is on the one that is lowest at a charge of +1, by 0.11 and 0.17 eV in PBEsol. Its other charges were started only there, and on another site its levels may differ. Of the four sites that S has, only three were calculated.", "F₂ is taken as no richer than at 1000 K and 1 bar, and all else is at 0 K.", "Only the nearest neighbours are listed, so longer bonds may be left out.", "The remaining notes are on the crystal's structure and ground state.", "The gap in r²SCAN+rVV10 is typically 20 to 30% too narrow, by our tests."], "caution": "Some of these results are doubtful; see the notes after them.", "structure": {"cell": {"a": 11.065, "b": 13.846, "c": 7.078}, "sites": [["La", "4a", 0, 0.0998, 0], ["La", "8b", 0.186, 0.3979, 0.0814], ["Sb", "4a", 0, 0.326, 0.6091], ["S", "4a", 0, 0.2699, 0.2306], ["S", "4a", 0, 0.4849, 0.8358], ["S", "8b", 0.162, 0.2412, 0.7846], ["S", "8b", 0.1638, 0.024, 0.2892]], "relaxed_in": "r²SCAN+rVV10", "starting_structure": "a calculated one from the Alexandria database"}, "values": {"host_band_gap_eV": 1.99, "stable_charges": [1], "further_charges_may_be_stable": true, "transition_levels": [], "formation_energy_with_fermi_level_at_valence_band_top_eV": {"+1": 0.19}, "formation_energy_with_fermi_level_in_mid_gap_eV": 1.18, "growth_for_these_energies": {"favours_the_defect": "most", "chemical_potentials_from_elements_at_0_K_eV": {"F": -4.42, "S": -0.53}, "in_equilibrium_with": ["the phases into which the crystal would decompose, in its place", "elemental Sb", "solid La₂S₃ from the Materials Project", "solid Sb₂S₃ from the Materials Project", "solid LaSF from the Materials Project"]}}, "ground_state": {"method": "r²SCAN+rVV10", "program": "our DFT code", "energy_above_hull_meV_per_atom": 49, "magnetic_order": "none"}, "notes_on_the_results": {"notes": ["Aligned by the mean electrostatic potential, HSE06's valence-band top lies 0.20 eV below r²SCAN+rVV10's, and its conduction-band bottom 0.27 eV above r²SCAN+rVV10's, whose gap is 1.52 eV with the supercell's settings. These values leave out spin–orbit coupling, which narrows the ground state's gap by 0.02 eV. Unless it is said below, a deep level stays put while those edges move, so its depth changes by that edge's shift.", "At a charge of +1, it has 3 La at 2.47 to 2.85 Å, where S had 4 La at 2.82 to 2.93 Å (of which 1 La is now 3.51 Å away), and lies 0.5 Å off the site. At a charge of −1, it has 3 La at 2.47 to 3.04 Å, where S had 4 La at 2.82 to 2.93 Å (of which 1 La is now 3.44 Å away), and lies 0.5 Å off the site, and one Sb atom has moved 1.0 Å away from the defect's site.", "These energies put the crystal 49 meV per atom above its competing phases of other formulas, so it is taken as level with them, which narrows the chemical potentials' range or fixes them.", "The following capture's numbers are only for information, and aren't settled, since the energy of one of its two charges isn't. At a charge of 0 the defect can capture a hole from the valence-band top, which frees 1.40 eV. The atoms then move, by 5.1 amu^½ Å in mass-weighted distance, and give 0.78 eV to phonons, so the emission peaks at 0.62 eV. Of that relaxation, 0.12 eV is the correction for the cell's size, mostly for the ions' polarisation beyond it. The motion and its forces are only those within the cell. By the forces that set off that motion, the phonons' mean energy is 19 meV, and so the Huang–Rhys factor is 40. That makes the band 0.29 eV wide at half its height in the cold, and 0.48 eV at 300 K. The two states' parabolas cross 0.12 eV up, which is the classical barrier to capture without light. Any error in HSE06's gap passes into these energies. This capture is at the level (+1/0), 1.40 eV above the valence-band top and 0.59 eV below the conduction-band bottom. That isn't among the levels above, since the state at a charge of 0 misses being stable by 0.04 eV where it comes nearest. In that state the electron traps itself. 37% of its orbital is on one Sb, with 17% on one S and 6% on one La nearby. The Sb's 4 bonds to S, of 2.46 to 2.78 Å, change by between −0.09 and +0.47 Å. The Sb moves 0.32 Å relative to those neighbours.", "Much of the conduction-band bottom lies on La, whose 4f levels r²SCAN+rVV10 misplaces, so the defect's levels are less sure than usual.", "At a charge of −1, but for the move of the conduction-band bottom to HSE06's, electrons are bound hardly more deeply than in the perfect crystal, if at all, and may lie on the host. So that charge isn't counted. Whether a charge more negative than +1 is stable isn't known, since that turns on an energy that this method can't give.", "These numbers aren't settled, and are only for information. With the Fermi level at the valence-band top, the formation energy came out at 1.58 eV at a charge of 0 and 2.90 eV at −1. Counted from the valence-band top, the runs put the level (+1/−1) at 1.35 eV."], "on_the_method": {"known_error": "Twenty donors' levels were 0.15 eV from measured ones on average, but the seven deeper than 0.1 eV were 0.4 off and the worst 1.4; formation energies were 0.5 eV off for Schottky and Frenkel pairs, nearly all in halides, and a like calculation of neutral oxygen vacancies was 0.8 eV off."}}, "run_times": {"this_property": ["Our DFT code, r²SCAN single point (20 atoms, 16 k-points): 22 s on 4 vCPUs (AMD EPYC).", "Our DFT code, r²SCAN single point (20 atoms, 90 k-points): 33 s on 16 vCPUs (Intel Xeon).", "Our DFT code, r²SCAN single point with band energies, 2 runs (20 atoms, 16 k-points): 20 s (bands at 40 k-points) and 33 s (bands at 48 k-points) on 16 vCPUs (AMD EPYC).", "Our DFT code, HSE06 single point with band energies (20 atoms, 16 k-points, bands at 4 k-points): 3.6 min on 16 vCPUs (AMD EPYC).", "Our DFT code, r²SCAN single point with band energies (20 atoms, 36 k-points, bands at 4 k-points): 49 s on 4 vCPUs (Intel Xeon).", "Our DFT code, r²SCAN DFPT Γ-point phonons, permittivity and Born charges with their ground state (20 atoms, 32 k-points, further k-points of its own for the field's response): 68 s on 16 vCPUs (AMD EPYC).", "pydefect, finite-size charge corrections, 18 runs: 2 to 4 s each on 4 vCPUs (AMD EPYC), summing to 51 s.", "Its runs, timed or not, include those on the perfect crystal, and any on an element, but not those behind its hull of competing phases."]}}